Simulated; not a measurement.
{"formula": "LaBO3", "space_group": "Pnma", "property": "Seebeck coefficient against doping and temperature", "of": {"carriers": "electrons"}, "method": {"name": "Boltzmann equation at a constant relaxation time, on HSE06's bands with spin–orbit coupling", "program": "The DFT code and BoltzTraP2 26.3.1", "known_error": "In our only tests with gaps over 1 eV in r²SCAN, on three oxides and TiCoSb, whose gaps reach 2.2 eV, it fell short of all 14 measured coefficients, typically by a third. Our tests had bands that were fitted to HSE06's levels at fewer k-points. Our checks add no k-points between the lines that a note describes, so a value can occasionally be off by several times what they show, above all where many bands cross near an edge, as in a supercell."}, "notes": ["Each mass is that of one parabolic band with as many electrons and the same conductivity or Seebeck coefficient.", "The values without an axis are for grains of all orientations side by side.", "While one sign of carrier conducts, the coefficient depends on how the relaxation time changes with energy, and not on its length. The second set of values has scattering in proportion to the density of states, which in doped crystals missed measurements by more, nearly always falling short, and sometimes had the wrong sign.", "Doping only moves the Fermi level in the static crystal's bands, which is crude at 10²¹ per cm³. Phonon drag and polarons are left out, and whether the crystal can be so doped or so heated isn't calculated.", "The remaining notes are on the crystal's structure and ground state.", "The gap in r²SCAN is typically 20 to 30% too narrow, by our tests."], "caution": "Some of these results are doubtful; see the notes after them.", "structure": {"cell": {"a": 5.864, "b": 5.116, "c": 8.266}, "sites": [["La", "4c", 0.2436, 0.25, 0.0845], ["B", "4c", 0.0825, 0.25, 0.7395], ["O", "4c", 0.0958, 0.25, 0.5742], ["O", "8d", 0.0869, 0.0183, 0.8236]], "relaxed_in": "r²SCAN", "starting_structure": "a measured one from the Crystallography Open Database"}, "values": {"net_doping_per_cm3": [1e+18, 1e+19, 1e+20, 1e+21], "seebeck_coefficient_microvolt_per_K": {"300 K": [-714, -515, -318, -129], "600 K": [-776, -578, -379, -182], "900 K": [-805, -607, -408, -209]}, "seebeck_coefficient_with_scattering_by_density_of_states_microvolt_per_K": {"300 K": [-647, -449, -262, -113], "600 K": [-749, -551, -354, -166], "900 K": [-789, -590, -392, -196]}, "seebeck_coefficient_by_axis_microvolt_per_K": {"a": {"300 K": [-700, -502, -305, -114], "600 K": [-762, -564, -366, -170], "900 K": [-798, -599, -401, -204]}, "b": {"300 K": [-728, -530, -333, -142], "600 K": [-789, -591, -393, -195], "900 K": [-815, -617, -418, -218]}, "c": {"300 K": [-704, -506, -309, -122], "600 K": [-764, -565, -367, -169], "900 K": [-790, -591, -393, -193]}}, "conductivity_over_relaxation_time_1e18_per_ohm_m_s": {"300 K": [0.01, 0.1, 1.0, 9.2], "600 K": [0.0085, 0.085, 0.84, 7.9], "900 K": [0.0072, 0.072, 0.72, 6.8]}, "conductivity_over_relaxation_time_by_axis_1e18_per_ohm_m_s": {"a": {"300 K": [0.009, 0.09, 0.88, 7.3], "600 K": [0.0065, 0.065, 0.64, 5.7], "900 K": [0.0052, 0.052, 0.52, 4.8]}, "b": {"300 K": [0.014, 0.14, 1.4, 13], "600 K": [0.013, 0.13, 1.3, 12], "900 K": [0.011, 0.11, 1.1, 11]}, "c": {"300 K": [0.0085, 0.084, 0.83, 7.0], "600 K": [0.0063, 0.063, 0.62, 5.7], "900 K": [0.005, 0.05, 0.5, 4.6]}}, "fermi_level_above_the_conduction_band_bottom_eV": {"300 K": [-0.15, -0.09, -0.03, 0.05], "600 K": [-0.35, -0.23, -0.11, 0.02], "900 K": [-0.58, -0.4, -0.22, -0.02]}, "conductivity_mass_in_electron_masses": {"300 K": [2.7, 2.7, 2.7, 3.0], "600 K": [3.3, 3.3, 3.3, 3.6], "900 K": [3.9, 3.9, 3.9, 4.2]}, "seebeck_mass_in_electron_masses": {"300 K": [5.5, 5.5, 5.5, 5.0], "600 K": [4.5, 4.5, 4.4, 4.1], "900 K": [3.7, 3.7, 3.7, 3.5]}, "highest_power_factor_over_relaxation_time_1e10_W_per_m_K2_s": {"300 K": 17, "600 K": 26, "900 K": 30}, "doping_at_that_power_factor_per_cm3": {"300 K": 6e+20, "600 K": 1e+21, "900 K": 1e+21}, "seebeck_coefficient_at_that_power_factor_microvolt_per_K": {"300 K": -172, "600 K": -182, "900 K": -209}, "gap_of_these_bands_eV": 6.68}, "ground_state": {"method": "r²SCAN", "program": "dft", "energy_above_hull_meV_per_atom": 0, "magnetic_order": "none"}, "notes_on_the_results": {"notes": ["HSE06's levels were calculated at every k-point. A rough fit to them, from r²SCAN's bands, served only to choose the first of those k-points.", "The bands have a gap of 6.68 eV, against a gap of 5.25 eV in r²SCAN with spin–orbit coupling. HSE06 places f bands only roughly, so these results would be unreliable if the narrow f bands of La lay near a band edge, which this calculation doesn't tell.", "Within 0.3 eV of their bottom, the conduction bands have minima at Γ (one valley) and at the zone-boundary point k = (0.5, 0, 0.5) (one valley, shared by 2 bands, 0.02 eV higher). Here k is in the reciprocal axes of the conventional cell. Valleys with a barrier of under 15 meV between them count as one. Where two bands cross, the interpolation can make the crossing look like a valley.", "The sums count the calculated bands' states within 1.2 eV of the band edges, with BoltzTraP2's limit on the Fermi function's argument (fd._FD_XMAX) set to 60. For the second set, our script finds the mean squared velocity at each energy in bins of 0.005 meV, on up to eight randomly shifted k-meshes.", "BoltzTraP2 interpolated the bands from 347 k-points that symmetry leaves distinct, and misses further points near the edges by about 1 meV. The crystal's lattice planes lie up to 8.3 Å apart, so each k-point near a band edge was put on a line of 12 across the zone, at right angles to those planes. As a check, the sums were repeated with lines of half as many, and with a Fourier series that is smoother from one line to the next, each time with other random shifts. That changes the given tables of Seebeck coefficients and conductivities by 4% or less, with a coefficient's size taken as at least 86 μV/K and at most 500.", "The highest power factor is sought among the dopings of 10¹⁷ to 10²¹ per cm³ that give the coefficient the carriers' own sign, and leave the Fermi level within 0.5 eV of the gap. At 600 and 900 K it is still rising at one of those limits."]}, "run_times": {"this_property": ["r²SCAN+SOC single point with band energies, 4 runs (20 atoms, 36 k-points): from 14 s (bands at 8 k-points) to 37 s (bands at 92 k-points) on 16 vCPUs (AMD EPYC), summing to 1.7 min.", "Gaussian-process model of a hybrid's correction to the bands, 5 runs: 1 to 4 s each on 4 vCPUs (Intel Xeon), summing to 11 s.", "HSE06+SOC single point with band energies, 10 runs (20 atoms, 18 k-points, light settings): from 2.2 min (bands at 12 k-points) to 29 min (bands at 73 k-points) on 16 vCPUs, summing to 1.9 h.", "BoltzTraP2, band interpolation and Boltzmann transport, 3 runs (20 atoms, 24 bands): from 55 s to 59 s (both of those: 347 irreducible k-points) on 4 vCPUs (AMD EPYC), summing to 2.9 min.", "BoltzTraP2, band interpolation and search for valleys (20 atoms, 24 bands, 132 irreducible k-points): 4 s on 4 vCPUs (AMD EPYC).", "Together these used 32 vCPU-hours."]}}